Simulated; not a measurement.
{"material": "amorphous SiO₂/largely crystalline HfO₂ with an oxide layer of Bi, at 10.9×10¹⁴ cations/cm²", "family": "thinner and thicker dipole layers between amorphous silica and largely crystalline hafnia", "design": {"dopant": "Bi", "codopant": null, "share": 50, "cations": 12}, "added_cations_1e14_per_cm2": {"Bi": 10.88}, "method": "Learned potentials made this structure. NEP89 quenched the two films, and PET-MAD relaxed them, and then, with every mass set to 25 u, melted the middle of the stack at 5000 K, held it at 3200 K for 4.5 ps, cooled it to 1400 K in 9 ps and then to 100 K, and relaxed it. r²SCAN at 500 eV (PAW, Γ point, dipole correction) then relaxed it for up to 12 steps, towards 0.12 eV/Å. Atoms tagged 0 stayed where the potentials put them, and those tagged 2 moved as one body. The undoped stacks' and crystalline oxides' values were calculated beforehand in the DFT code, with the same PAW files. A threshold shift is the vacuum step of a blank, which is the same stack with a layer of HfO₂, less this stack's. The blank's layer has as many cations as this one. What HSE06 adds to the blank is taken from a blank with eight. No cell was tested for whether bonds still join the silica to the hafnia.", "check_against_measurements": "At this dose the method failed its check. With La, Al and Y, mean shifts from the blank were 0.37 V off, where predicting no shift gives 0.29, though the three came out in the measured order. From the stack with no layer, which wasn't the check's zero, they were 0.20 V off. The measured values were interpolated or scaled from other doses, and the other elements and quantities are unchecked at this one. No measured shift was compared for Bi.", "limits": "There is no silicon channel, gate metal or fixed charge, and the layer was put at the interface by hand. The potentials have no explicit long-range electrostatics. PET-MAD's energies favour large dipoles more than r²SCAN's do, so it probably exaggerates differences between layers. The slab's free faces can set its gap. The melt's height is fixed by an assumed volume for each oxide, which the added thickness mostly repeats.", "note": "This is one small glass. Its step scatters from glass to glass by 0.6 to 1.2 V, depending on the layer, so only the mean of many is a prediction. A state's shares are as the DFT code divides it among the atoms, and another division would give other shares.", "zero_of_the_shifts": "The blank only adds HfO₂ to HfO₂, which should shift nothing, yet its vacuum step lies 0.41 ± 0.05 V from that of the stack with no layer, for an unknown cause. So the zero of these shifts is unsure by about that much, and those from the blank were mostly more negative than the measured ones.", "threshold_shift_of_all_cells_V": {"mean": -0.987, "standard_error": 0.062, "cells": 127, "mean_from_the_stack_with_no_layer": -0.577}, "r2SCAN": {"vacuum_step_hafnia_less_silica_eV": -1.276, "slab_gap_eV": 3.121, "highest_filled_state_shares": {"O": 0.76, "Si": 0.01, "Hf": 0.02, "Bi": 0.22}, "lowest_empty_state_shares": {"O": 0.46, "Si": 0.01, "Hf": 0.02, "Bi": 0.52}, "threshold_shift_V": -0.249, "largest_force_left_eV_per_angstrom": 0.571, "dopants": {"Bi": {"effective_coordination_number": 3.67, "oxygen_bond_angstrom": 2.195, "share_of_its_oxygens_on_Si": 0.34, "share_of_its_oxygens_on_Hf": 0.53}}, "Si_O_Si_bridges": 41, "oxygens_on_one_Si": 14, "O_O_bonds": 0}, "structure_from_the_learned_potentials": {"cell_angstrom": [10.5, 10.5, 31.0], "elements": "O O Si Si O O O O O Si O O O Si Si Si O O Si O Si O O Si O Si O Si O O O O O O O Si Si O Si O Si Si Si O O O Si Si O Si O O O O Si O O Si O O O O O O Si O O O O O Si O Hf O O O O Hf Hf Hf O O O O O Hf O Hf O Hf O O O O Hf Hf O O Hf O O O Hf Hf Hf O O O O Hf O O Hf O O Hf Hf O O O O O O O O Hf O Hf O O O O Hf O O O Hf Hf O Hf O O Hf O Bi Bi O O Bi O Bi O O Bi O O O O O Bi O O O O O O Bi Bi Bi Bi O O Bi Bi", "tags": "010111000101001111101011001110110110000000100001010000011011101101010011221212221111212121112222121211121222112221121122122111121112122122211212111111111111111111111111111111", "positions_angstrom": [[4.548, 9.423, 6.15], [9.816, 3.426, 9.246], [1.286, 8.733, 8.759], [0.268, 2.178, 9.672], [9.651, 9.559, 11.968], [6.69, 2.103, 12.85], [8.358, 1.677, 8.32], [8.595, 7.397, 7.614], [8.01, 4.345, 7.425], [5.385, 5.609, 9.641], [7.079, 8.586, 5.661], [1.297, 2.65, 10.816], [4.397, 6.359, 8.537], [4.321, 5.8, 7.041], [2.389, 5.444, 13.789], [0.402, 10.322, 11.278], [8.214, 8.569, 9.886], [4.256, 2.315, 15.407], [4.49, 3.844, 15.023], [0.946, 1.65, 8.302], [8.137, 7.118, 9.132], [2.76, 8.645, 8.072], [6.29, 1.113, 9.721], [1.965, 4.094, 10.979], [8.089, 6.135, 5.434], [7.242, 4.876, 6.081], [6.169, 6.405, 13.786], [4.229, 2.949, 9.535], [0.255, 7.15, 11.725], [6.336, 0.711, 5.178], [6.717, 6.432, 9.297], [3.584, 6.438, 13.257], [6.229, 2.314, 7.218], [5.936, 1.401, 17.474], [2.118, 4.395, 12.565], [0.662, 1.818, 6.692], [0.393, 9.435, 6.084], [3.767, 2.085, 8.152], [6.037, 2.273, 5.62], [2.039, 2.406, 6.116], [8.977, 3.139, 7.889], [6.831, 1.205, 8.218], [8.243, 8.953, 11.446], [0.237, 0.528, 5.786], [6.647, 10.227, 7.597], [4.456, 2.57, 5.479], [3.451, 2.866, 6.735], [5.74, 8.097, 18.455], [1.895, 8.942, 5.643], [0.124, 6.465, 10.26], [9.952, 2.892, 6.607], [6.951, 3.549, 5.109], [3.434, 4.455, 7.017], [9.718, 8.455, 5.491], [8.378, 7.651, 6.026], [3.199, 4.158, 9.966], [0.978, 5.146, 10.332], [3.227, 8.516, 6.498], [4.481, 10.389, 12.92], [5.417, 4.5, 16.218], [1.368, 0.271, 12.485], [3.613, 6.975, 6.17], [8.843, 7.126, 14.898], [5.161, 5.804, 11.262], [6.135, 9.835, 6.1], [9.083, 6.087, 9.955], [0.512, 7.299, 8.936], [4.985, 4.208, 13.5], [0.296, 9.447, 7.698], [5.799, 5.492, 6.474], [5.032, 5.726, 12.873], [1.308, 9.473, 10.202], [1.472, 0.143, 24.362], [5.306, 8.898, 23.883], [7.539, 0.52, 15.347], [0.103, 0.147, 25.835], [3.864, 3.642, 22.001], [9.309, 1.893, 25.462], [1.471, 7.143, 24.361], [9.309, 8.892, 25.465], [5.889, 9.104, 17.222], [6.914, 6.937, 18.379], [3.937, 10.473, 21.532], [1.05, 1.916, 20.257], [5.352, 7.146, 25.841], [7.681, 7.06, 20.544], [8.163, 0.143, 25.89], [4.883, 5.424, 21.769], [2.583, 1.893, 24.078], [10.309, 5.456, 21.798], [6.436, 3.552, 22.269], [3.621, 2.009, 20.142], [0.104, 7.146, 25.835], [8.163, 3.644, 25.889], [4.056, 8.892, 25.466], [6.72, 7.144, 24.367], [6.339, 5.361, 20.45], [0.056, 5.399, 23.877], [2.303, 0.312, 20.333], [7.831, 1.894, 24.078], [9.133, 7.112, 22.042], [1.207, 0.161, 22.193], [7.676, 3.72, 20.592], [1.471, 3.644, 24.361], [5.116, 8.873, 21.829], [8.163, 7.142, 25.891], [5.352, 0.145, 25.839], [7.832, 5.394, 24.078], [3.579, 5.262, 20.13], [5.005, 1.944, 21.752], [7.834, 8.893, 24.079], [5.352, 3.645, 25.841], [4.055, 5.393, 25.467], [6.455, 7.227, 22.232], [1.174, 3.716, 22.152], [4.056, 1.892, 25.468], [5.678, 0.932, 11.639], [9.022, 8.629, 20.095], [0.057, 8.898, 23.878], [5.305, 5.398, 23.883], [3.011, 4.612, 15.065], [0.103, 3.645, 25.833], [2.911, 3.644, 25.889], [2.509, 0.098, 18.335], [2.348, 3.503, 18.331], [10.231, 1.928, 21.769], [9.144, 3.713, 22.041], [6.721, 0.142, 24.367], [6.172, 2.264, 20.134], [9.254, 0.079, 21.852], [0.985, 5.485, 20.047], [2.911, 0.143, 25.889], [2.623, 7.073, 19.8], [0.056, 1.898, 23.876], [2.585, 8.894, 24.075], [1.159, 7.083, 22.236], [9.308, 5.393, 25.463], [6.72, 3.644, 24.367], [5.305, 1.899, 23.883], [2.341, 3.647, 20.417], [1.518, 8.847, 20.301], [2.91, 7.143, 25.888], [10.464, 8.778, 21.72], [2.584, 5.394, 24.076], [7.172, 8.172, 14.208], [7.41, 5.129, 16.659], [5.51, 3.998, 9.311], [8.874, 5.423, 20.13], [1.239, 9.867, 16.927], [4.214, 2.034, 10.847], [5.002, 3.055, 18.387], [2.672, 10.164, 15.379], [8.119, 3.159, 15.571], [5.182, 0.291, 15.826], [7.31, 3.73, 18.262], [1.062, 6.186, 14.283], [10.074, 0.954, 10.459], [6.43, 0.159, 22.136], [8.066, 7.602, 12.367], [8.228, 1.774, 17.225], [6.187, 8.675, 20.027], [1.702, 7.064, 18.005], [3.909, 7.31, 21.597], [4.212, 7.69, 18.774], [8.845, 2.066, 20.166], [10.173, 4.396, 17.263], [1.28, 3.16, 16.618], [8.387, 1.764, 13.881], [7.802, 0.094, 20.325], [10.323, 6.234, 18.265], [7.064, 9.906, 11.953], [0.136, 1.266, 16.805], [2.718, 9.415, 13.361], [9.698, 6.076, 13.228]]}, "structure_after_r2SCAN": {"cell_angstrom": [10.5, 10.5, 31.0], "elements": "O O Si Si O O O O O Si O O O Si Si Si O O Si O Si O O Si O Si O Si O O O O O O O Si Si O Si O Si Si Si O O O Si Si O Si O O O O Si O O Si O O O O O O Si O O O O O Si O Hf O O O O Hf Hf Hf O O O O O Hf O Hf O Hf O O O O Hf Hf O O Hf O O O Hf Hf Hf O O O O Hf O O Hf O O Hf Hf O O O O O O O O Hf O Hf O O O O Hf O O O Hf Hf O Hf O O Hf O Bi Bi O O Bi O Bi O O Bi O O O O O Bi O O O O O O Bi Bi Bi Bi O O Bi Bi", "tags": "010111000101001111101011001110110110000000100001010000011011101101010011221212221111212121112222121211121222112221121122122111121112122122211212111111111111111111111111111111", "positions_angstrom": [[4.548, 9.423, 6.15], [9.787, 3.407, 9.262], [1.286, 8.733, 8.759], [0.252, 2.168, 9.666], [9.675, 9.47, 11.916], [6.134, 1.55, 13.063], [8.358, 1.677, 8.32], [8.595, 7.397, 7.614], [8.01, 4.345, 7.425], [5.386, 5.577, 9.622], [7.079, 8.586, 5.661], [1.289, 2.647, 10.792], [4.397, 6.359, 8.537], [4.321, 5.8, 7.041], [2.383, 5.426, 13.733], [0.376, 10.313, 11.248], [8.166, 8.475, 9.918], [3.799, 1.923, 14.781], [4.297, 3.439, 14.555], [0.946, 1.65, 8.302], [8.137, 7.059, 9.117], [2.76, 8.645, 8.072], [6.24, 1.13, 9.693], [1.941, 4.106, 10.892], [8.089, 6.135, 5.434], [7.242, 4.876, 6.081], [6.299, 6.002, 13.743], [4.245, 2.904, 9.546], [0.304, 7.044, 11.682], [6.336, 0.711, 5.178], [6.734, 6.339, 9.22], [3.678, 6.346, 13.303], [6.229, 2.314, 7.218], [5.676, 0.922, 16.767], [1.979, 4.52, 12.443], [0.662, 1.818, 6.692], [0.393, 9.435, 6.084], [3.767, 2.085, 8.152], [6.037, 2.273, 5.62], [2.039, 2.406, 6.116], [8.977, 3.139, 7.889], [6.831, 1.205, 8.218], [8.245, 8.842, 11.48], [0.237, 0.528, 5.786], [6.647, 10.227, 7.597], [4.456, 2.57, 5.479], [3.451, 2.866, 6.735], [5.626, 7.559, 17.726], [1.895, 8.942, 5.643], [0.133, 6.405, 10.209], [9.952, 2.892, 6.607], [6.951, 3.549, 5.109], [3.434, 4.455, 7.017], [9.718, 8.455, 5.491], [8.378, 7.651, 6.026], [3.259, 4.135, 10.0], [1.023, 5.113, 10.091], [3.227, 8.516, 6.498], [4.274, 9.766, 12.346], [5.381, 3.839, 15.705], [1.348, 0.184, 12.467], [3.613, 6.975, 6.17], [8.934, 7.044, 14.973], [5.17, 5.868, 11.215], [6.135, 9.835, 6.1], [9.09, 6.029, 9.929], [0.512, 7.299, 8.936], [4.793, 3.986, 13.096], [0.296, 9.447, 7.698], [5.799, 5.492, 6.474], [5.074, 5.576, 12.804], [1.322, 9.486, 10.186], [1.4, -0.339, 23.616], [5.235, 8.415, 23.137], [7.864, -0.187, 14.796], [0.032, -0.335, 25.089], [3.806, 3.15, 21.261], [9.237, 1.41, 24.716], [1.399, 6.661, 23.615], [9.237, 8.409, 24.719], [5.779, 8.55, 16.463], [6.816, 6.416, 17.622], [3.882, 9.973, 20.844], [0.996, 1.444, 19.531], [5.28, 6.664, 25.095], [7.617, 6.567, 19.783], [8.092, -0.34, 25.145], [4.83, 4.928, 21.037], [2.512, 1.411, 23.333], [10.246, 4.966, 21.037], [6.359, 3.083, 21.531], [3.566, 1.507, 19.456], [0.032, 6.664, 25.09], [8.092, 3.161, 25.143], [3.984, 8.41, 24.72], [6.648, 6.661, 23.621], [6.273, 4.863, 19.709], [-0.015, 4.917, 23.132], [2.253, -0.154, 19.663], [7.76, 1.411, 23.333], [9.072, 6.624, 21.298], [1.132, -0.292, 21.472], [7.626, 3.223, 19.857], [1.4, 3.161, 23.616], [5.067, 8.376, 21.087], [8.091, 6.66, 25.146], [5.28, -0.337, 25.094], [7.761, 4.912, 23.332], [3.493, 4.802, 19.441], [4.947, 1.439, 21.038], [7.762, 8.41, 23.333], [5.28, 3.163, 25.095], [3.984, 4.91, 24.721], [6.405, 6.745, 21.484], [1.112, 3.245, 21.41], [3.985, 1.41, 24.722], [5.413, 0.616, 11.486], [8.962, 8.133, 19.337], [-0.015, 8.415, 23.133], [5.234, 4.916, 23.138], [2.927, 4.359, 14.843], [0.032, 3.162, 25.088], [2.839, 3.162, 25.143], [2.472, -0.395, 17.675], [2.366, 2.969, 17.596], [10.174, 1.444, 21.036], [9.083, 3.237, 21.313], [6.649, -0.34, 23.622], [6.161, 1.689, 19.458], [9.184, -0.415, 21.12], [0.932, 4.993, 19.262], [2.84, -0.339, 25.144], [2.504, 6.599, 19.192], [-0.015, 1.416, 23.131], [2.513, 8.411, 23.329], [1.125, 6.58, 21.422], [9.236, 4.911, 24.718], [6.648, 3.161, 23.621], [5.233, 1.416, 23.137], [2.294, 3.164, 19.697], [1.426, 8.416, 19.606], [2.839, 6.661, 25.143], [10.364, 8.303, 20.971], [2.512, 4.911, 23.331], [7.121, 7.956, 14.438], [7.421, 4.468, 16.002], [5.53, 3.954, 9.342], [8.824, 4.935, 19.39], [1.178, 9.203, 16.425], [4.108, 1.92, 10.802], [4.958, 2.596, 17.758], [2.697, 9.576, 14.919], [8.128, 2.512, 15.055], [4.863, 0.011, 15.082], [7.317, 3.19, 17.646], [1.122, 6.274, 14.23], [10.044, 0.948, 10.453], [6.377, -0.343, 21.414], [8.09, 7.55, 12.445], [8.3, 1.052, 16.61], [6.112, 8.169, 19.272], [1.558, 6.818, 17.365], [3.846, 6.838, 20.894], [4.101, 7.178, 18.094], [8.806, 1.562, 19.464], [10.28, 3.996, 16.377], [1.259, 2.535, 15.929], [8.166, 1.197, 13.267], [7.717, -0.378, 19.601], [10.259, 5.768, 17.478], [7.151, 9.949, 11.88], [0.003, 0.71, 16.352], [2.478, 8.915, 12.889], [9.692, 6.042, 13.231]]}, "run_times": ["melt and quench of 2 cells with the learned potential PET-MAD, 64 runs (174 atoms): 2,103 to 5,799 s each on 4 vCPUs (AMD EPYC, Intel Xeon).", "r²SCAN relaxation, 127 runs (174 atoms): 125 to 728 s each on 16 vCPUs (AMD EPYC, Intel Xeon).", "HSE06 single point, 4 runs (174 atoms): 515 to 901 s each on 16 vCPUs (AMD EPYC)."]}